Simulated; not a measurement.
{"formula": "In2O3", "space_group": "Ia-3", "property": "point defect", "of": {"defect": "Ce on In's site", "site": ["In", "24d", 0.2839, 0, 0.25]}, "method": {"name": "r²SCAN supercell at one k-point, searched from several starting structures in PBEsol, corrected for its size, and set against HSE06's band edges, with the energies of the states that are stable or nearly so from a larger supercell of 160 atoms", "program": "VASP 6.6.1, with our DFT code for the band edges and the permittivity, and pydefect 0.10.1 for the correction", "known_error": "Levels of a 4f shell weren't checked against measurement, but in r²SCAN Eu's lay 1.1 and 2.9 eV nearer the valence band, in two crystals, than an empirical model of spectra puts them; formation energies were 0.5 eV off for Schottky and Frenkel pairs, nearly all in halides, and a like calculation of neutral oxygen vacancies was 0.8 eV off; those tests had no larger supercell."}, "notes": ["Where Ce has a partly filled d or f shell, its levels are less sure, since r²SCAN misplaces such a shell. Spin–orbit coupling is left out, though it is strong in the f shell of Ce.", "Only the nearest neighbours are listed, so longer bonds may be left out. An element's sites are numbered in the order in which the structure lists them. HSE06 often makes so wide a gap too narrow, by a few tenths of an eV or, in the widest, by over 2 eV, so levels may lie further from one edge or both than is given, and one just inside the true gap may be missed. The edges' error also passes into the formation energies of charged states, and of those with a shallow or localised carrier.", "The remaining notes are on the crystal's structure and ground state.", "The gap of an oxide of Zn, Cd, In or tetravalent Sn in r²SCAN is often half the real one."], "caution": "Some of these results are doubtful; see the notes after them.", "structure": {"cell": {"a": 10.158}, "sites": [["In", "8a", 0, 0, 0], ["In", "24d", 0.2839, 0, 0.25], ["O", "48e", 0.0954, 0.1402, 0.6321]], "relaxed_in": "r²SCAN", "starting_structure": "a measured one from the Crystallography Open Database"}, "values": {"host_band_gap_eV": 2.6, "stable_charges": [1, 0], "further_charges_may_be_stable": true, "transition_levels": [{"charges": "+1/0", "above_valence_band_eV": 2.05, "below_conduction_band_eV": 0.54, "kind": "electron localised at the defect"}], "formation_energy_with_fermi_level_at_valence_band_top_eV": {"+1": -1.99, "0": 0.07}, "formation_energy_with_fermi_level_in_mid_gap_eV": -0.69, "growth_for_these_energies": {"favours_the_defect": "most", "chemical_potentials_from_elements_at_0_K_eV": {"Ce": -5.02, "In": -0.03}, "in_equilibrium_with": ["solid InO from Alexandria", "solid CeO₂ from the Materials Project"]}, "unpaired_electrons": {"+1": 0, "0": 1}, "capture_of_a_carrier": {"charge_before": 0, "captures": "hole", "zero_phonon_line_eV": 2.05, "relaxation_energy_eV": 0.63, "mean_phonon_energy_meV": 67, "huang_rhys_factor": 9.4, "classical_barrier_to_nonradiative_capture_eV": 0.8, "emission_peak_if_radiative_eV": 1.42, "emission_width_at_300_K_eV": 0.52}}, "ground_state": {"method": "r²SCAN", "program": "our DFT code", "energy_above_hull_meV_per_atom": 0, "magnetic_order": "none"}, "notes_on_the_results": {"notes": ["Charges from +1 to −1 were calculated, in a supercell of 80 atoms whose images lie 10.2 Å apart. There, at one mean-value k-point, away from Γ, VASP relaxed 18 defect structures with PBEsol, and then, with r²SCAN, the best at each charge that the defect held. A relaxation stops, often at its first step in the second functional, once it is predicted to gain under 4 meV more in the first or 8 meV in the second, and that gain is counted. One that runs out of steps may have up to 50 meV left. The size correction (after Kumagai and Oba) uses a static permittivity of 10.5. Each of two sites of In had its own search through the charges. The numbers here are for the site In2, on which the defect costs least in r²SCAN, to within 0.05 eV, at a charge of 0.", "Aligned by the mean electrostatic potential, HSE06's valence-band top lies 0.72 eV below r²SCAN's, and its conduction-band bottom 0.21 eV above r²SCAN's, whose gap is 1.66 eV with the supercell's settings. Unless it is said below, a deep level stays put while those edges move, so its depth changes by that edge's shift.", "With r²SCAN, VASP also relaxed the states that are stable or nearly so in a larger supercell, of 160 atoms whose images lie 14.4 Å apart, and corrected them likewise. That changed their energies by +0.01 eV at +1 and 0.00 eV at 0 with the electron trapped. The results include those changes, while the structures, the relaxation that follows a capture and any other state's energy are the first cell's. Counting from the valence-band top, the first cell alone gave (+1/0) at 2.06 eV.", "At the level (+1/0) the electron is localised on a single Ce (one with 6 O neighbours). Its energy is taken from the orbital that it fills, in the distorted cell with that orbital empty, since r²SCAN would spread it out, and moves with the conduction-band bottom from r²SCAN to HSE06. It isn't known whether the defect can turn negative, since no starting structure put a second electron into the first one's distortion.", "At a charge of +1, it has 6 O at 2.18 to 2.31 Å, where In had 6 O at 2.14 to 2.23 Å. At a charge of 0 the defect has the localised electron. 98% of its orbital is on one Ce. The Ce's 6 bonds to O, of 2.18 to 2.31 Å, lengthen by 0.06 Å.", "At a charge of 0 the defect can capture a hole from the valence-band top, which frees 2.05 eV. The atoms then move, by 1.1 amu^½ Å in mass-weighted distance, and give 0.63 eV to phonons, so the emission peaks at 1.42 eV. Of that relaxation, 0.27 eV is the correction for the cell's size, mostly for the ions' polarisation beyond it. The motion and its forces are only those within the cell. By the forces that set off that motion, the phonons' mean energy is 67 meV, and so the Huang–Rhys factor is 9.4. That makes the band 0.48 eV wide at half its height in the cold, and 0.52 eV at 300 K. The two states' parabolas cross 0.80 eV up, which is the classical barrier to capture without light. Any error in HSE06's gap passes into these energies. Stiff modes rule the phonons' mean energy, so the Huang–Rhys factor is a lower bound. This isn't the light of a transition within Ce's own d or f shells, which wasn't calculated. The hole is taken from its band's edge, though by this method it first traps itself in this crystal, by 0.34 eV, which would lower the zero-phonon line by as much. In our tests in GaN, this method's emission peaks were 0.15 to 0.9 eV too low.", "The levels on the other site are only for information, and are from r²SCAN's energies in the first supercell, counted from HSE06's valence-band top. On In1 it costs 0.07 eV more in mid-gap, and has (+1/0) at 2.01 eV.", "O₂ is taken as no richer than at 1000 K and 1 bar, and all else is at 0 K. With the Fermi level less than 1.99 eV above the valence-band top its energy is below zero, so it would form until it had pushed the Fermi level back."]}, "run_times": {"this_property": ["Our DFT code, r²SCAN single point (40 atoms, 3×3×3 k-mesh): 7 s on 4 vCPUs (AMD EPYC).", "Our DFT code, HSE06 single point with band energies (40 atoms, 3×3×3 k-mesh, bands at 4 k-points): 1.7 min on 32 vCPUs (AMD EPYC).", "Our DFT code, r²SCAN single point with band energies (40 atoms, 32 k-points, bands at 4 k-points): 18 s on 4 vCPUs (AMD EPYC).", "Our DFT code, r²SCAN DFPT Γ-point phonons, permittivity and Born charges with their ground state (40 atoms, 3×3×3 k-mesh, 3×3×3 k-mesh for the density and further k-points of its own for the field's response): 2.6 min on 16 vCPUs (AMD EPYC).", "pydefect, finite-size charge corrections, 30 runs: 2 to 3 s each on 4 vCPUs, summing to 66 s.", "Its runs, timed or not, include those on the perfect crystal, and any on an element, but not those behind its hull of competing phases."]}}